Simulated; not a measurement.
{"formula": "GaICl", "space_group": "C2/m", "property": "Bader charges", "method": {"name": "r²SCAN+rVV10, with Bader's analysis of the density", "program": "our DFT code", "known_error": "In our tests on over 100 crystals, our DFT code's and VASP's mean charges of an element differed by 0.01 e in the median, and by about 0.3 e at most, in perchlorates, where our DFT code's match a calculation with all the electrons."}, "notes": ["A Bader charge is not an oxidation state: in a salt it's usually smaller, and in an alloy it also counts how the atoms share the space.", "Our own script averages the atoms' charges, and gives any maximum of the density on a bond between two like atoms of a non-metal or metalloid to those atoms.", "The values leave out spin–orbit coupling.", "The remaining notes are on the crystal's structure and ground state.", "The gap of a halide in r²SCAN+rVV10 is typically 25 to 35% too narrow, by our tests."], "structure": {"cell": {"a": 16.364, "b": 3.984, "c": 6.5, "beta": 106.46}, "sites": [["Ga", "4i", 0.0757, 0, 0.0264], ["I", "4i", 0.3779, 0, 0.1934], ["Cl", "4i", 0.1626, 0, 0.3447]], "relaxed_in": "r²SCAN+rVV10", "starting_structure": "a calculated one from the Alexandria database"}, "values": {"mean_charges_e": {"Ga": 0.91, "I": -0.32, "Cl": -0.59}, "mean_basin_volumes_Å3": {"Ga": 17.2, "I": 47.9, "Cl": 34.8}}, "ground_state": {"method": "r²SCAN+rVV10", "program": "our DFT code", "energy_above_hull_meV_per_atom": 15, "magnetic_order": "none"}, "run_times": {"this_property": ["Our DFT code, r²SCAN+rVV10 single point with Bader charges (6 atoms, 200 k-points): 18 s on 4 vCPUs (AMD EPYC)."]}}